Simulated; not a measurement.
{"material": "amorphous SiO₂/largely crystalline HfO₂ with an oxide layer of Eu", "family": "dipole layers between amorphous silica and largely crystalline hafnia", "design": {"dopant": "Eu", "codopant": null, "share": 50}, "added_cations_1e14_per_cm2": {"Eu": 7.26}, "method": "Learned potentials made this structure. NEP89 quenched the two films, and PET-MAD relaxed them, and then, with every mass set to 25 u, melted the middle of the stack at 5000 K, held it at 3200 K for 4.5 ps, cooled it to 1400 K in 9 ps and then to 100 K, and relaxed it. r²SCAN in VASP at 420 eV (PAW, Γ point, dipole correction) then relaxed it for up to 12 steps, towards 0.12 eV/Å. Atoms tagged 0 stayed where the potentials put them, and those tagged 2 moved as one body. A threshold shift is the vacuum step of a blank, which is the same stack with a layer of HfO₂, less this stack's. The learned potential is poor for open 4f shells, so it melted Y in place of Eu, and only the DFT relaxation tells the two apart. There Eu is trivalent, with its 4f electrons held in the core, so their levels are left out of the gap. Our DFT code has no PAW file of Eu, Gd or Yb with 4f in the core, so VASP calculated these cells. The undoped ones are our DFT code's.", "check_against_measurements": "This method missed its check: for six elements, differences between mean shifts were 0.32 V off, where 0.25 was allowed and predicting no change gives 0.44. That supports a large change's direction, and not its size. The other quantities are unchecked. No measured shift was compared for Eu.", "limits": "There is no silicon channel, gate metal or fixed charge, and the layer was put at the interface by hand. The potentials have no explicit long-range electrostatics. PET-MAD's energies favour large dipoles more than r²SCAN's do, so it probably exaggerates differences between layers. The slab's free faces can set its gap. The melt's height is fixed by an assumed volume for each oxide, which the added thickness mostly repeats.", "note": "This is one small glass. Its step scatters from glass to glass by 0.6 to 1.2 V, depending on the layer, so only the mean of many is a prediction. A state's shares are of its weight inside VASP's PAW spheres, and another division would give other shares.", "zero_of_the_shifts": "The blank only adds HfO₂ to HfO₂, which should shift nothing, yet its vacuum step lies 0.26 ± 0.05 V from that of the stack with no layer, for an unknown cause. So the zero of these shifts is unsure by about that much, and those from the blank were mostly more negative than the measured ones.", "threshold_shift_of_all_cells_V": {"mean": -0.406, "standard_error": 0.071, "cells": 128, "mean_from_the_stack_with_no_layer": -0.141}, "r2SCAN": {"vacuum_step_hafnia_less_silica_eV": -0.833, "slab_gap_eV": 4.14, "highest_filled_state_shares": {"O": 0.94, "Si": 0.0, "Hf": 0.06, "Eu": 0.0}, "lowest_empty_state_shares": {"O": 0.19, "Si": 0.01, "Hf": 0.11, "Eu": 0.68}, "threshold_shift_V": -1.025, "largest_force_left_eV_per_angstrom": 0.092, "dopants": {"Eu": {"effective_coordination_number": 4.45, "oxygen_bond_angstrom": 2.284, "share_of_its_oxygens_on_Si": 0.26, "share_of_its_oxygens_on_Hf": 0.61}}, "Si_O_Si_bridges": 45, "oxygens_on_one_Si": 6, "O_O_bonds": 0}, "structure_from_the_learned_potentials": {"cell_angstrom": [10.5, 10.5, 29.0], "elements": "O O Si O Si O O O O O Si Si O O O O O O O Si O O Si O O O O O Si O O O O Si O Si O Si O O Si O O O Si O O O Si O Si Si Si Si Si O O O O O O O O O Si Si Si Si O Si O Si Hf O O O Hf Hf O O O O O O Hf Hf O O O O O O O O O O O O O O O Hf Hf O O Hf Hf O O Hf Hf O O O Hf O O Hf Hf Hf O Hf O O O O O Hf O O Hf Hf O Hf O O O O Hf Hf O O Hf Hf O Eu Eu Eu O O O Eu O O O Eu O O Eu O Eu Eu O O", "tags": "00010011011110000011101100110101000001010110010010111111110011111000000011221221212122212111122122222211211112222122112211212112221121111212111211111111111111111111", "positions_angstrom": [[3.497, 2.172, 6.139], [4.709, 10.22, 8.466], [0.591, 2.062, 8.501], [7.365, 2.507, 9.232], [2.102, 1.363, 6.149], [1.678, 7.81, 5.041], [0.666, 2.157, 10.089], [4.256, 2.05, 12.549], [9.574, 1.588, 8.157], [8.786, 0.524, 10.378], [6.921, 4.004, 9.605], [9.236, 5.326, 11.381], [5.684, 4.06, 10.656], [1.025, 2.388, 5.483], [9.637, 4.157, 6.232], [4.038, 8.484, 5.693], [7.383, 0.137, 8.108], [5.687, 0.768, 6.299], [3.234, 0.812, 14.592], [5.141, 5.358, 11.494], [7.741, 7.876, 9.546], [10.448, 8.305, 8.774], [4.66, 1.015, 9.46], [8.19, 4.578, 10.412], [1.365, 6.654, 7.421], [8.922, 6.267, 7.852], [5.109, 8.296, 10.215], [2.375, 7.884, 9.691], [2.509, 8.99, 5.799], [9.617, 9.908, 12.824], [2.26, 10.498, 5.274], [3.297, 1.44, 10.173], [4.19, 7.248, 8.07], [8.236, 1.189, 8.976], [9.948, 6.637, 5.506], [6.011, 10.142, 7.44], [7.526, 5.428, 5.812], [3.906, 7.356, 9.653], [5.747, 3.474, 6.214], [5.337, 10.347, 13.278], [4.978, 2.168, 6.753], [6.396, 6.458, 11.449], [9.737, 6.61, 10.517], [4.911, 2.234, 8.396], [9.001, 5.64, 6.36], [5.585, 2.102, 14.798], [5.216, 6.1, 6.174], [1.629, 1.094, 7.697], [0.499, 2.858, 11.524], [0.963, 3.523, 7.86], [4.638, 1.199, 13.874], [9.211, 7.268, 9.116], [6.339, 0.016, 12.02], [2.921, 1.574, 11.74], [6.597, 7.889, 10.707], [3.958, 6.014, 10.571], [3.209, 5.916, 18.135], [1.982, 2.872, 12.153], [6.573, 4.87, 8.266], [2.074, 9.091, 7.352], [7.524, 0.994, 12.553], [5.732, 0.634, 10.646], [10.013, 1.895, 12.4], [4.813, 5.027, 13.034], [9.015, 0.651, 11.991], [6.244, 4.941, 6.659], [4.938, 7.596, 6.701], [1.471, 7.997, 8.347], [6.199, 8.6, 6.974], [1.042, 6.544, 5.822], [1.518, 5.007, 5.539], [0.704, 3.779, 6.258], [9.759, 6.909, 19.767], [7.989, 3.07, 19.996], [6.337, 6.541, 22.144], [9.837, 4.018, 21.954], [6.201, 2.136, 19.947], [8.087, 5.425, 22.436], [8.083, 9.305, 23.89], [8.12, 8.173, 19.873], [6.337, 4.016, 21.952], [1.079, 3.103, 19.963], [2.837, 6.54, 22.146], [7.84, 9.879, 16.755], [4.586, 5.426, 22.436], [1.085, 0.178, 22.422], [8.09, 6.866, 23.956], [2.605, 1.057, 18.466], [9.836, 1.297, 22.136], [4.678, 5.717, 20.298], [8.072, 5.681, 20.267], [8.169, 4.555, 16.141], [4.52, 0.613, 20.332], [4.584, 9.306, 23.894], [4.587, 6.865, 23.959], [1.078, 0.522, 20.362], [6.334, 9.269, 21.94], [4.585, 4.052, 23.905], [9.837, 6.543, 22.134], [4.584, 1.61, 23.951], [9.837, 9.272, 21.938], [6.337, 8.015, 23.526], [4.69, 4.592, 17.88], [4.598, 8.206, 20.153], [2.837, 9.266, 21.94], [8.03, 4.429, 18.393], [9.825, 2.105, 19.872], [8.171, 0.598, 20.396], [4.525, 0.201, 16.894], [1.085, 5.426, 22.435], [9.837, 8.013, 23.521], [1.087, 4.052, 23.907], [1.086, 1.609, 23.953], [4.416, 3.131, 19.576], [2.837, 8.015, 23.527], [2.836, 1.292, 22.134], [1.384, 10.208, 16.465], [4.586, 9.779, 18.752], [9.836, 2.759, 23.534], [6.336, 2.758, 23.532], [10.318, 8.488, 18.526], [1.064, 10.073, 18.531], [8.085, 4.052, 23.908], [9.49, 5.927, 18.07], [2.835, 4.016, 21.951], [4.996, 5.134, 15.899], [1.125, 6.33, 20.298], [4.585, 0.176, 22.42], [1.082, 6.864, 23.956], [6.336, 1.293, 22.138], [8.163, 9.886, 18.773], [2.732, 2.155, 20.167], [8.086, 1.61, 23.954], [3.022, 6.935, 19.794], [2.675, 8.723, 18.616], [6.406, 3.13, 17.976], [1.566, 5.578, 15.61], [1.085, 9.304, 23.893], [2.731, 1.405, 16.473], [8.086, 0.179, 22.421], [6.439, 5.898, 18.193], [6.411, 0.586, 18.683], [6.296, 7.103, 19.891], [2.836, 2.758, 23.53], [3.603, 3.204, 16.822], [6.462, 1.153, 16.562], [6.705, 5.123, 14.49], [9.178, 7.797, 13.704], [8.762, 5.746, 12.862], [9.665, 3.238, 18.115], [9.555, 7.494, 15.781], [1.108, 10.428, 13.936], [2.193, 0.236, 12.172], [1.338, 2.645, 15.581], [6.198, 8.545, 18.318], [7.606, 7.515, 16.691], [0.933, 8.361, 14.181], [9.797, 0.635, 18.44], [3.19, 4.35, 14.902], [7.014, 9.037, 11.782], [1.091, 7.684, 16.181], [10.426, 4.235, 16.339], [7.145, 7.182, 14.679], [0.024, 4.366, 11.523]]}, "structure_after_r2SCAN": {"cell_angstrom": [10.5, 10.5, 29.0], "elements": "O O Si O Si O O O O O Si Si O O O O O O O Si O O Si O O O O O Si O O O O Si O Si O Si O O Si O O O Si O O O Si O Si Si Si Si Si O O O O O O O O O Si Si Si Si O Si O Si Hf O O O Hf Hf O O O O O O Hf Hf O O O O O O O O O O O O O O O Hf Hf O O Hf Hf O O Hf Hf O O O Hf O O Hf Hf Hf O Hf O O O O O Hf O O Hf Hf O Hf O O O O Hf Hf O O Hf Hf O Eu Eu Eu O O O Eu O O O Eu O O Eu O Eu Eu O O", "tags": "00010011011110000011101100110101000001010110010010111111110011111000000011221221212122212111122122222211211112222122112211212112221121111212111211111111111111111111", "positions_angstrom": [[3.497, 2.172, 6.139], [4.709, 10.22, 8.466], [0.591, 2.062, 8.501], [7.358, 2.501, 9.21], [2.102, 1.363, 6.149], [1.678, 7.81, 5.041], [0.694, 2.145, 10.083], [4.265, 2.073, 12.542], [9.574, 1.588, 8.157], [8.8, 0.538, 10.372], [6.939, 3.997, 9.591], [9.261, 5.316, 11.333], [5.717, 4.058, 10.647], [1.025, 2.388, 5.483], [9.637, 4.157, 6.232], [4.038, 8.484, 5.693], [7.383, 0.137, 8.108], [5.687, 0.768, 6.299], [3.334, 0.827, 14.604], [5.17, 5.367, 11.459], [7.713, 7.91, 9.481], [10.448, 8.305, 8.774], [4.66, 1.016, 9.46], [8.238, 4.551, 10.362], [1.365, 6.654, 7.421], [8.922, 6.267, 7.852], [5.093, 8.311, 10.224], [2.372, 7.881, 9.689], [2.509, 8.99, 5.799], [9.624, 9.996, 12.835], [2.26, 10.498, 5.274], [3.305, 1.439, 10.183], [4.19, 7.248, 8.07], [8.236, 1.189, 8.976], [9.948, 6.637, 5.506], [6.011, 10.142, 7.44], [7.526, 5.428, 5.812], [3.903, 7.361, 9.652], [5.747, 3.474, 6.214], [5.37, 10.355, 13.24], [4.978, 2.168, 6.753], [6.43, 6.465, 11.392], [9.667, 6.674, 10.536], [4.911, 2.234, 8.396], [9.001, 5.64, 6.36], [5.665, 2.149, 14.727], [5.216, 6.1, 6.174], [1.629, 1.094, 7.697], [0.53, 2.908, 11.483], [0.963, 3.523, 7.86], [4.703, 1.217, 13.85], [9.189, 7.297, 9.098], [6.37, 0.028, 11.986], [2.925, 1.588, 11.75], [6.599, 7.913, 10.672], [3.976, 6.008, 10.546], [3.316, 5.941, 18.07], [1.999, 2.906, 12.144], [6.573, 4.87, 8.266], [2.074, 9.091, 7.352], [7.526, 1.045, 12.515], [5.752, 0.646, 10.62], [9.971, 2.017, 12.353], [4.852, 5.035, 12.991], [9.028, 0.715, 11.98], [6.244, 4.941, 6.659], [4.938, 7.596, 6.701], [1.471, 7.997, 8.347], [6.199, 8.6, 6.974], [1.042, 6.544, 5.822], [1.518, 5.007, 5.539], [0.704, 3.779, 6.258], [9.841, 6.892, 19.741], [8.072, 3.019, 19.969], [6.428, 6.526, 22.073], [9.928, 4.003, 21.883], [6.264, 2.127, 19.906], [8.178, 5.411, 22.365], [8.173, 9.29, 23.819], [8.199, 8.133, 19.822], [6.428, 4.002, 21.881], [1.163, 3.05, 19.918], [2.927, 6.525, 22.075], [7.992, 9.836, 16.718], [4.677, 5.412, 22.365], [1.176, 0.163, 22.351], [8.18, 6.851, 23.885], [2.707, 1.014, 18.449], [9.926, 1.282, 22.065], [4.758, 5.727, 20.243], [8.163, 5.652, 20.231], [8.22, 4.504, 16.12], [4.613, 0.608, 20.279], [4.675, 9.291, 23.823], [4.677, 6.85, 23.888], [1.165, 0.486, 20.311], [6.424, 9.254, 21.87], [4.675, 4.037, 23.834], [9.927, 6.528, 22.063], [4.675, 1.595, 23.88], [9.928, 9.257, 21.868], [6.428, 8.001, 23.456], [4.779, 4.593, 17.827], [4.684, 8.208, 20.099], [2.927, 9.252, 21.869], [8.113, 4.395, 18.41], [9.911, 2.063, 19.824], [8.305, 0.548, 20.346], [4.638, 0.215, 16.874], [1.176, 5.411, 22.364], [9.928, 7.999, 23.45], [1.178, 4.037, 23.836], [1.176, 1.594, 23.882], [4.495, 3.117, 19.538], [2.927, 8.0, 23.456], [2.926, 1.278, 22.064], [1.498, 10.217, 16.469], [4.692, 9.77, 18.709], [9.927, 2.744, 23.463], [6.427, 2.744, 23.461], [10.396, 8.466, 18.509], [1.149, 10.052, 18.492], [8.176, 4.037, 23.838], [9.539, 5.905, 18.058], [2.925, 4.001, 21.88], [5.122, 5.081, 15.871], [1.218, 6.328, 20.23], [4.675, 0.162, 22.349], [1.172, 6.85, 23.885], [6.426, 1.278, 22.067], [8.266, 9.848, 18.739], [2.823, 2.132, 20.125], [8.177, 1.595, 23.884], [3.111, 6.94, 19.741], [2.763, 8.703, 18.565], [6.482, 3.13, 17.971], [1.741, 5.529, 15.488], [1.176, 9.29, 23.822], [2.836, 1.399, 16.485], [8.177, 0.165, 22.35], [6.53, 5.868, 18.18], [6.525, 0.564, 18.668], [6.369, 7.099, 19.85], [2.927, 2.744, 23.459], [3.675, 3.194, 16.816], [6.618, 1.183, 16.521], [6.842, 5.078, 14.41], [9.326, 7.767, 13.646], [8.804, 5.639, 12.837], [9.735, 3.226, 18.095], [9.772, 7.191, 15.709], [1.08, 10.597, 14.055], [2.17, 0.281, 12.204], [1.388, 2.531, 15.52], [6.296, 8.544, 18.292], [7.796, 7.42, 16.696], [0.997, 8.455, 14.177], [9.894, 0.614, 18.382], [3.333, 4.257, 14.768], [7.046, 9.057, 11.735], [1.326, 7.635, 16.148], [10.497, 4.268, 16.272], [7.291, 7.186, 14.632], [0.11, 4.432, 11.384]]}, "run_times": ["melt and quench of 2 cells with the learned potential PET-MAD, 64 runs (164 atoms): 2,331 to 5,099 s each on 4 vCPUs (AMD EPYC, Intel Xeon).", "r²SCAN relaxation in VASP, 128 runs (164 atoms): 930 to 4,250 s each on 16 vCPUs (AMD EPYC, Intel Xeon).", "HSE06 single point in VASP, 4 runs (164 atoms): 1,273 to 1,551 s each on 16 vCPUs (AMD EPYC)."]}